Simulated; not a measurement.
{"formula": "TaTe4", "space_group": "P4/mcc", "property": "Seebeck coefficient against doping and temperature", "of": {"carriers": "electrons"}, "method": {"name": "Boltzmann equation at a constant relaxation time, on r²SCAN's bands with spin–orbit coupling and without rVV10", "program": "The DFT code and BoltzTraP2 26.3.1", "known_error": "In our tests on six undoped semimetals at 300 K, it had the wrong sign in four, and missed the measured coefficients by 9 to 177 μV/K. In later tests with the DFT code on ScAs and WSi₂, whose bands overlap by over 1 eV, it had the right signs, and missed their small coefficients by up to 7 μV/K. Our only test on a doped crystal whose bands overlap by over 0.1 eV in r²SCAN was Cu₃SbSe₄, which is really a semiconductor, and there it missed measured coefficients by up to 340 μV/K."}, "notes": ["Each mass is that of one parabolic band with as many electrons and the same conductivity or Seebeck coefficient. Those are of the electrons alone, and count the undoped crystal's own among them.", "The values without an axis are for grains of all orientations side by side.", "While one sign of carrier conducts, the coefficient depends on how the relaxation time changes with energy, and not on its length. The second set of values has scattering in proportion to the density of states, which in doped crystals missed measurements by more, nearly always falling short, and sometimes had the wrong sign. Among undoped semimetals it had the measured sign in CoSi, NbP, NbAs, TaAs and ScAs, but on r²SCAN's bands not in Fe₂VAl.", "Doping only moves the Fermi level in the static crystal's bands, which is crude at 10²¹ per cm³. Phonon drag and polarons are left out, and whether the crystal can be so doped or so heated isn't calculated.", "The remaining notes are on the crystal's structure and ground state.", "A real form can lie above another if it is made at high pressure or temperature. DFT can also misrank two forms, as r²SCAN puts rutile above anatase, and hcp Co above bcc."], "caution": "Some of these results are doubtful; see the notes after them.", "structure": {"cell": {"a": 6.551, "c": 6.859}, "sites": [["Ta", "2a", 0, 0, 0.25], ["Te", "8m", 0.1419, 0.3243, 0]], "relaxed_in": "r²SCAN+rVV10", "starting_structure": "a calculated one from the Materials Project"}, "values": {"net_doping_per_cm3": [1e+18, 1e+19, 1e+20, 1e+21], "seebeck_coefficient_microvolt_per_K": {"300 K": [-6, -6, -6, -5], "600 K": [-11, -11, -11, -6], "900 K": [-13, -13, -12, -6]}, "seebeck_coefficient_with_scattering_by_density_of_states_microvolt_per_K": {"300 K": [1, 1, 1, -1], "600 K": [0, 0, 0, 6], "900 K": [2, 2, 3, 11]}, "seebeck_coefficient_by_axis_microvolt_per_K": {"a": {"300 K": [-17, -17, -17, -14], "600 K": [-31, -31, -30, -23], "900 K": [-37, -37, -36, -28]}, "c": {"300 K": [3, 3, 3, 4], "600 K": [5, 5, 6, 12], "900 K": [7, 7, 8, 18]}}, "conductivity_over_relaxation_time_1e18_per_ohm_m_s": {"300 K": [110, 110, 110, 120], "600 K": [110, 110, 110, 120], "900 K": [110, 110, 110, 110]}, "conductivity_over_relaxation_time_by_axis_1e18_per_ohm_m_s": {"a": {"300 K": [73, 73, 75, 91], "600 K": [73, 74, 75, 89], "900 K": [73, 73, 75, 86]}, "c": {"300 K": [180, 180, 180, 170], "600 K": [180, 180, 180, 170], "900 K": [170, 170, 170, 170]}}, "undoped_seebeck_coefficient_microvolt_per_K": {"300 K": -6, "600 K": -11, "900 K": -13}, "undoped_seebeck_coefficient_with_scattering_by_density_of_states_microvolt_per_K": {"300 K": 1, "600 K": 0, "900 K": 2}, "undoped_seebeck_coefficient_by_axis_microvolt_per_K": {"a": {"300 K": -17, "600 K": -31, "900 K": -37}, "c": {"300 K": 3, "600 K": 5, "900 K": 7}}, "undoped_conductivity_over_relaxation_time_1e18_per_ohm_m_s": {"300 K": 110, "600 K": 110, "900 K": 110}, "undoped_conductivity_over_relaxation_time_by_axis_1e18_per_ohm_m_s": {"a": {"300 K": 73, "600 K": 73, "900 K": 73}, "c": {"300 K": 180, "600 K": 180, "900 K": 170}}, "undoped_carriers_of_each_sign_per_cm3": {"300 K": 1.1e+21, "600 K": 1.2e+21, "900 K": 1.2e+21}, "fermi_level_above_the_conduction_band_bottom_eV": {"300 K": [0.39, 0.39, 0.4, 0.49], "600 K": [0.39, 0.39, 0.4, 0.49], "900 K": [0.39, 0.39, 0.4, 0.48]}, "conductivity_mass_in_electron_masses": {"300 K": [0.52, 0.52, 0.53, 0.6], "600 K": [0.54, 0.54, 0.55, 0.64], "900 K": [0.59, 0.59, 0.6, 0.7]}, "seebeck_mass_in_electron_masses": {"300 K": [0.78, 0.78, 0.77, 0.75], "600 K": [0.77, 0.77, 0.76, 0.67], "900 K": [0.73, 0.73, 0.73, 0.62]}, "highest_power_factor_over_relaxation_time_1e10_W_per_m_K2_s": {"300 K": 0.48, "600 K": 1.3, "900 K": 1.8}, "doping_at_that_power_factor_per_cm3": {"300 K": 5e+20, "600 K": 1e+17, "900 K": 1e+17}, "seebeck_coefficient_at_that_power_factor_microvolt_per_K": {"300 K": -6, "600 K": -11, "900 K": -13}, "overlap_of_these_bands_eV": 0.83}, "ground_state": {"method": "r²SCAN+rVV10", "program": "dft", "energy_above_hull_meV_per_atom": 17, "magnetic_order": "none"}, "notes_on_the_results": {"notes": ["The undoped crystal's own electrons and holes change the coefficient by 10 μV/K or more up to 10²¹ per cm³ at 300 K, up to 10²¹ at 600 K and up to 10²¹ at 900 K, and the second set's often at heavier doping and lower temperature too. Those values hang on the overlap, and on giving electrons and holes the same relaxation time. r²SCAN can close a real gap. HSE06 gives these bands no gap.", "The bands have an overlap of 0.83 eV, against an overlap of 0.92 eV without spin–orbit coupling. A narrow gap or an overlap can change much with the method, and these results with it.", "Within 0.3 eV of their bottom, the conduction bands have minima at a point near k = (0.5, 0.22, 0) (4 valleys) and at A (one valley, 0.15 eV higher). Here k is in the reciprocal axes of the conventional cell. Valleys with a barrier of under 15 meV between them count as one.", "BoltzTraP2 interpolated the bands from 616 k-points that symmetry leaves distinct, and misses further points in and around the overlap by about 5 meV.", "If the real crystal has a gap, even HSE06 may leave it too narrow or closed, since the structure was relaxed without one, which can move the bonds that set it.", "The undoped values hang on the overlap, and the coefficient above all on the assumption that electrons and holes have the same relaxation time. At 300 and 900 K the two sets disagree even in its sign, so the bands alone don't settle it.", "The highest power factor is sought among the dopings of 10¹⁷ to 10²¹ per cm³ that give the coefficient the carriers' own sign, and leave the Fermi level within 0.5 eV of the overlap. At 600 and 900 K it is still rising at one of those limits. At 300, 600 and 900 K its coefficient is under 100 μV/K in size, so the carriers' own conduction of heat would leave a poor thermoelectric.", "The remaining notes are on the crystal's structure and ground state.", "The crystal lies 17 meV per atom above another structure of this formula, one from the Materials Project in space group P4/ncc."]}, "run_times": {"this_property": ["r²SCAN single point, 2 runs (10 atoms): 6 s (36 k-points) and 16 s (320 k-points) on 4 vCPUs (AMD EPYC).", "r²SCAN single point with band energies (10 atoms, 150 k-points, bands at 98 k-points): 11 s on 16 vCPUs (AMD EPYC).", "r²SCAN+SOC single point with band energies, 6 runs (10 atoms, 192 k-points): from 21 s (bands at 24 k-points) to 49 s (bands at 119 k-points) on 16 vCPUs (AMD EPYC), summing to 4.1 min.", "BoltzTraP2, band interpolation and Boltzmann transport (10 atoms, 12 bands, 616 irreducible k-points): 12 s on 4 vCPUs (AMD EPYC).", "BoltzTraP2, band interpolation and search for valleys (10 atoms, 12 bands, 616 irreducible k-points): 9 s on 4 vCPUs (AMD EPYC).", "Together these used 71 vCPU-minutes."]}}